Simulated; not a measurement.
{"formula": "IrO(Se2O5)(SeO3)", "space_group": "Cc", "property": "refractive index and optical absorption", "method": {"name": "r²SCAN+rVV10 by independent particles, moved to HSE06's gap, without excitons, local fields, phonons or spin–orbit coupling", "program": "dft", "known_error": "In our test on PbTe, whose gap spin–orbit coupling nearly closes, this method falsely made it a solar cell of 28% efficiency."}, "notes": ["Spin–orbit coupling, which is left out, may change the gap and this spectrum.", "The onsets share the error of HSE06's gap. In our one test on a magnet of a 4d or 5d metal HSE06's gap was about 2 eV wider than the measured one, and in 44 magnetic insulators of 3d metals it missed by 0.7 eV on average.", "Coordinates of k are in the reciprocal axes of the conventional cell.", "The remaining notes are on the crystal's structure and ground state.", "Without a U, the gap in r²SCAN+rVV10 of a compound with moments on an open d shell can be several times too narrow.", "With spin–orbit coupling a gap in r²SCAN+rVV10 is usually too narrow, so it needn't be nearer the real one than the gap without.", "The magnetic orders were compared without spin–orbit coupling, which is strong on Ir, and can change which is lowest.", "r²SCAN+rVV10 can choose the wrong magnetic order, or give one to a crystal that really has none."], "caution": "Some of these results are doubtful; see the notes after them.", "values": {"refractive_index_at_long_wavelengths": 3.1, "electronic_permittivity": 9.59, "refractive_index_at_589_nm": 2.36, "refractive_index_at_589_nm_by_polarisation": {"at 12° from c": 1.91, "along b": 2.16, "at 38° from a": 2.92}, "birefringence_at_long_wavelengths": 0.851, "birefringence_at_589_nm": 1.009, "abbe_number": null, "onset_of_direct_absorption_at_1_per_μm_eV": 1.07, "onset_above_band_gap_eV": 0.09, "onset_of_direct_absorption_at_10_per_μm_eV": 1.07, "direct_absorption_at_589_nm_per_μm": 14, "efficiency_of_an_ideal_solar_cell_0.5_μm_thick_by_direct_absorption_percent": 28.6}, "structure": {"cell": {"a": 13.622, "b": 6.416, "c": 9.042, "beta": 115.46}, "sites": [["Ir", "4a", 0, 0.2416, 0], ["Se", "4a", 0.1087, 0.1571, 0.3972], ["Se", "4a", 0.2632, 0.4385, 0.8318], ["Se", "4a", 0.3858, 0.0983, 0.1251], ["O", "4a", 0.0378, 0.0549, 0.4987], ["O", "4a", 0.1353, 0.3282, 0.0921], ["O", "4a", 0.1847, 0.0262, 0.8783], ["O", "4a", 0.2873, 0.2914, 0.7071], ["O", "4a", 0.3465, 0.3467, 0.0422], ["O", "4a", 0.3459, 0.3366, 0.3687], ["O", "4a", 0.4425, 0.0277, 0.9946], ["O", "4a", 0.4907, 0.3094, 0.7025], ["O", "4a", 0.5022, 0.1919, 0.2829]], "relaxed_in": "r²SCAN+rVV10", "starting_structure": "a calculated one from the Alexandria database"}, "ground_state": {"method": "r²SCAN+rVV10", "program": "dft", "energy_above_hull_meV_per_atom": 110, "magnetic_order": "ferromagnetic"}, "notes_on_the_results": {"notes": ["Spin–orbit coupling takes much of r²SCAN+rVV10's gap, so this spectrum, which lacks it, may be far from the real one.", "Every transition is moved up by 0.89 eV, which makes the least direct gap 1.07 eV, as in HSE06. The band gap in HSE06 is 0.98 eV, and without phonons nothing is absorbed between the two.", "The transition across r²SCAN+rVV10's least direct gap, at a point near k = (0.59, 0.18, 0.32), is weak: its Kane energy 2|p|²/m is 0.05 eV, as a mean over polarisations. No transition at that point up to 3.0 eV higher has a mean Kane energy of 1 eV. But absorption is strong just above that gap, so the transition across the least direct gap doesn't describe the edge.", "Up to 8 eV, the mean ε₂, smoothed by 0.1 eV, has peaks of 19 at 1.2 eV, 3.6 at 2.7 eV, 3.5 at 3.7 eV and 5.8 at 6.7 eV.", "Light of 589 nm lies above the direct gap, so the index there is the real part of a complex one, which we haven't tested and which can change fast with the wavelength. The mean index doesn't rise from 656 nm to 486, where it is 2.45 and 2.16, so it has no Abbe number.", "Sunlight (AM1.5G) offers 49.2 mA/cm² above the band gap of 0.98 eV, of which a film 500 nm thick on a mirror, with no reflection at its front, absorbs 44.9 by direct transitions. With only the radiative loss of a perfect absorber with that gap, a film's efficiency would be 28.6%. That is as uncertain as the absorption near the edge.", "The shift exceeds the gap that it corrects, so the strength of the absorption near the edge is uncertain. Where that absorption is strong, the index is uncertain too, even at long wavelengths. In a magnet one shift for all transitions is crude, and those within an ion's own shell, which colour many such crystals, are missing. Local fields would lower the index and the absorption most for light polarised perpendicular to its layers. In our tests on four layered semiconductors, that index less the one within the layers was 0.2 to 0.6 too high, so a large birefringence may be half the real one, and a small one many times too small or of the wrong sign. If p, d or f levels of Ir form a band edge, spin–orbit coupling mixes them, which can brighten a weak or forbidden transition, though not one that parity forbids.", "HSE06 can hold up moments and open a false gap in a compound of a 4d or 5d metal that is really a metal, as many ruthenates and molybdates are."]}, "run_times": {"this_property": ["HSE06 single point with band energies, 2 runs (26 atoms, 30 k-points, bands at 10 k-points, spin-polarised): 2.6 to 2.7 min each on 16 vCPUs (AMD EPYC).", "PBEsol+U single point, 6 runs (26 atoms, 12 k-points, spin-polarised): 19 to 27 s each on 4 vCPUs (AMD EPYC), summing to 2.1 min.", "PBEsol+U search for the lowest filling of the orbitals (26 atoms, 12 k-points, spin-polarised, light settings): 2.0 min on 4 vCPUs (AMD EPYC).", "r²SCAN+rVV10 single point with independent-particle optics (26 atoms, 108 k-points, 207 bands, k·p interpolation between the k-points, spin-polarised): 1.8 min on 16 vCPUs (AMD EPYC).", "r²SCAN+rVV10 single point with independent-particle optics (26 atoms, 108 k-points, 1 k-point for the optics, 40 empty bands, spin-polarised): 2.5 min on 16 vCPUs (AMD EPYC).", "Together these used 2.8 vCPU-hours."]}}